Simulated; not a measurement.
{"formula": "Cs2Ce(PO4)2", "space_group": "P-3m1", "property": "refractive index and optical absorption", "method": {"name": "r²SCAN by independent particles, moved to HSE06's gap, without excitons, local fields, phonons or spin–orbit coupling", "program": "dft", "known_error": "In our tests on 54 crystals with direct gaps over 1.2 eV, it missed the refractive index measured below the gap by 3% on average, while Abbe numbers were about a quarter too high, and absorption near the edge was often only half the measured."}, "notes": ["r²SCAN misplaces the f levels of Ce, so the transitions from or to them are unreliable.", "The onsets share the error of HSE06's gap. In our three tests on gaps that end in an empty f level, HSE06 without spin–orbit coupling lay 0 to 1.1 eV above the measured optical gap.", "The remaining notes are on the crystal's structure and ground state.", "The gap in r²SCAN is typically 20 to 30% too narrow, by our tests."], "caution": "Some of these results are doubtful; see the notes after them.", "structure": {"cell": {"a": 5.683, "c": 9.469}, "sites": [["Cs", "2d", "1/3", "2/3", 0.3341], ["Ce", "1a", 0, 0, 0], ["P", "2d", "1/3", "2/3", 0.8058], ["O", "2d", "1/3", "2/3", 0.6464], ["O", "6i", 0.1857, 0.8143, 0.8631]], "relaxed_in": "r²SCAN", "starting_structure": "a guess, made by putting other elements into another crystal's structure, and relaxing or resizing it with learned potentials"}, "values": {"refractive_index_at_long_wavelengths": 1.68, "electronic_permittivity": 2.83, "refractive_index_at_589_nm": 1.75, "refractive_index_at_589_nm_by_polarisation": {"across c": 1.75, "along c": 1.73}, "birefringence_at_long_wavelengths": 0.017, "birefringence_at_589_nm": 0.026, "abbe_number": 11, "onset_of_direct_absorption_at_1_per_μm_eV": 3.31, "onset_above_band_gap_eV": 0.1, "onset_of_direct_absorption_at_10_per_μm_eV": 3.35, "direct_absorption_at_589_nm_per_μm": 0, "efficiency_of_an_ideal_solar_cell_0.5_μm_thick_by_direct_absorption_percent": 2.2}, "ground_state": {"method": "r²SCAN", "program": "dft", "energy_above_hull_meV_per_atom": 0, "magnetic_order": "none"}, "notes_on_the_results": {"notes": ["Every transition is moved up by 1.46 eV, which makes the least direct gap 3.20 eV, as in HSE06. That is also its band gap.", "The transition across r²SCAN's least direct gap, at A, is forbidden or nearly so: its Kane energy 2|p|²/m is under 0.01 eV. No transition at that point up to 3.0 eV higher has a mean Kane energy of 1 eV.", "The polarisations' onsets lie close together: their spread, from where one reaches 1 per μm to where all do, is 0.04 eV.", "Up to 10 eV, the mean ε₂, smoothed by 0.1 eV, has peaks of 2.3 at 3.5 eV, 1.5 at 5.6 eV and 1.4 at 9.0 eV.", "Spin–orbit coupling, which is left out, narrows the band gap by 0.09 eV, and may move the onsets by as much."]}, "run_times": {"this_property": ["HSE06 single point with band energies (13 atoms, 48 k-points, bands at 5 k-points): 65 s on 16 vCPUs (AMD EPYC).", "r²SCAN single point with independent-particle optics (13 atoms, 75 k-points, 107 bands, k·p interpolation between the k-points): 34 s on 4 vCPUs (Intel Xeon).", "r²SCAN single point with independent-particle optics (13 atoms, 75 k-points, 1 k-point for the optics, 34 empty bands): 15 s on 4 vCPUs (Intel Xeon).", "Together these used 21 vCPU-minutes."]}}